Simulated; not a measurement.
{"material": "YAu on 4H-SiC(000-1)", "family": "contacts to silicon carbide", "design": {"semiconductor": "4H-SiC", "face": "(000-1)", "contact": "YAu"}, "name": "YAu on 4H-SiC(000-1)", "semiconductor": "4H-SiC", "semiconductor_face": "(000-1)", "contact": "YAu", "contact_structure": "relaxed from COD 1510318", "contact_space_group": "Pm-3m", "spin": "none, so any magnetic order is left out", "terminating_element": null, "segregated_element": null, "method": "Periodic cells of alternating semiconductor and contact, each with two interfaces and its own orientation of the contact, which takes the strain. The learned potential PET-MAD chose each cell's endings and arrangement. Our DFT code then relaxed all but the semiconductor's middle in r²SCAN (PAW, 480 eV). A barrier joins r²SCAN's Fermi level to the bulk's HSE06 band edges through the electrostatic potential in that middle, with spin–orbit coupling in the valence edge. It is the named face's, and the interface energy is the mean of that face's and the opposite one's. The interface energy is against the bulk semiconductor and the strained contact, whose strain energy is the learned potential's, at the chemical potentials given, which are in the middle of any range that is left free, and against the pure element for any added atoms. That with no reservoir has each cell at the potentials that favour it least, of those that the two crystals allow. A relaxation has settled once its forces are under 0.12 eV/Å and the next step promises under 0.03 eV, or once they are under 0.35 eV/Å and two steps have gained under 0.03 eV.", "check_against_measurements": {"summary": "This method failed its comparison with measurements on such contacts. Against 8 published barriers of cleanly laid or reacted contacts on bare 6H-SiC, it was 0.39 eV off (root mean square), and 0.18 eV too high on average. Seven more, on oxygen-covered 3C-SiC, were 0.71 eV too low. Over all 15, the difference between two contacts was 0.51 eV off, which is worse than the 0.41 eV of predicting none, and had the right sign in only 12 of 23 pairs that differ by 0.2 eV or more. Most compounds, and interface energies, are unchecked. The calculated gaps are 0.11 to 0.14 eV under the measured ones in Hara's thesis (Kyoto University). So these values are this method's, and aren't known to be a real contact's.", "properties": {}}, "notes": ["with one cell, the barrier is that of the arrangement found, and another search could give a different one", "on this polar face the barrier is rough, as the potential's slope in the semiconductor's middle is followed in a straight line to the face", "every interface is clean and at 0 K; the search lets the outer 3 to 4 Å of each crystal mix, which for a reactive metal can take up most or all of the contact, as that may be only 11 Å thick", "the search is short and can miss the lowest arrangement, and the barriers have no image lowering or band bending", "the k-mesh is shifted to leave out the zone's centre, so states at a band's very edge aren't sampled; a negative barrier means that the Fermi level lies in the band, and its size is rough", "VASP supplied the band edges' small steps from the k-mesh to the true extrema, and the spin–orbit shift", "the search could add or remove outer atoms, so the element that meets the contact needn't be the one that usually ends this face"], "electron_barrier_eV": 1.69, "hole_barrier_eV": 1.45, "hse06_band_gap_eV": 3.14, "interface_energy_J_per_m2": 1.16, "interface_energy_with_no_reservoir_J_per_m2": 1.71, "values_are": "means over the cells", "cells_without_a_result": 0, "barrier_standard_error_eV": 0.27, "barrier_standard_error_is": "from the 0.27 eV by which such a contact's cells usually scatter", "chemical_potentials_against_the_elements_eV": {"Si": -0.36, "C": -0.36, "Y": -0.94, "Au": -0.94}, "cells": [{"contact_face": "(100)", "contact_strains_percent": [5.1, 1.1], "area_angstrom2": 41.0, "formula": "C45Au12Si45Y15", "electron_barrier_eV": 1.69, "hole_barrier_eV": 1.45, "interface_energy_J_per_m2": 1.16, "rough_electron_barrier_at_the_opposite_face_eV": 1.45, "k_mesh": [6, 4, 1], "largest_force_eV_per_angstrom": 0.056, "relaxation_settled": true, "thickest_mixed_layer_angstrom": 0.0, "contact_atoms": 27, "contact_atoms_over_3.6_angstrom_from_the_semiconductors": 21, "structure_from_the_learned_potential": {"lattice_angstrom": [[4.614, 2.664, 0.0], [-6.152, 5.327, 0.0], [1.863, 0.325, 39.187]], "species": ["Au", "Au", "Au", "Y", "Y", "Y", "Si", "Si", "Si", "Si", "Si", "C", "C", "C", "C", "C", "Si", "Si", "Si", "Si", "Si", "C", "C", "C", "C", "C", "Si", "Si", "Si", "Si", "Si", "C", "C", "C", "C", "C", "Si", "Si", "Si", "Si", "Si", "C", "C", "C", "C", "C", "Si", "Si", "Si", "Si", "Si", "C", "C", "C", "C", "C", "Si", "Si", "Si", "Si", "Si", "C", "C", "C", "C", "C", "Si", "Si", "Si", "Si", "Si", "C", "C", "C", "C", "C", "Si", "Si", "Si", "Si", "Si", "C", "C", "C", "C", "C", "Si", "Si", "Si", "Si", "Si", "C", "C", "C", "C", "C", "Y", "Y", "Y", "Au", "Au", "Au", "Y", "Y", "Y", "Au", "Au", "Au", "Y", "Y", "Y", "Au", "Au", "Au", "Y", "Y", "Y"], "cartesian_positions_angstrom": [[0.535, 2.261, -14.664], [-3.178, 3.068, -14.606], [-2.076, 6.631, -14.612], [-0.861, 4.309, -12.881], [-4.464, 5.418, -12.832], [2.906, 3.574, -12.802], [1.495, 2.639, -10.44], [-1.567, 2.694, -10.41], [-1.553, 7.969, -10.398], [-2.985, 5.299, -10.364], [0.033, 5.411, -10.359], [3.052, 3.552, -9.829], [-4.599, 6.19, -9.816], [-0.011, 3.576, -9.799], [-1.522, 6.237, -9.702], [-3.052, 3.558, -9.687], [3.064, 3.553, -7.903], [-4.609, 6.206, -7.894], [-0.007, 3.563, -7.885], [-1.532, 6.223, -7.836], [-3.066, 3.556, -7.828], [-0.003, 1.775, -7.293], [3.066, 1.784, -7.265], [1.536, 4.432, -7.256], [-4.61, 4.449, -7.236], [-1.53, 4.445, -7.231], [0.0, 1.776, -5.369], [-4.613, 4.447, -5.344], [-3.08, 7.109, -5.357], [1.539, 4.436, -5.354], [-1.533, 4.441, -5.342], [1.537, 0.894, -4.725], [-3.076, 3.551, -4.722], [-1.541, 6.22, -4.722], [3.079, 3.555, -4.728], [0.002, 3.548, -4.724], [1.538, 0.888, -2.832], [-3.076, 3.552, -2.832], [-1.538, 6.215, -2.832], [3.076, 3.552, -2.832], [0.0, 3.552, -2.832], [-3.076, 5.327, -2.209], [-1.538, 2.664, -2.209], [0.0, 5.327, -2.209], [0.0, 0.0, -2.209], [1.538, 2.664, -2.209], [-3.076, 5.327, -0.315], [-1.538, 2.664, -0.315], [0.0, 5.327, -0.315], [0.0, 0.0, -0.315], [1.538, 2.664, -0.315], [1.538, 0.888, 0.315], [-3.076, 3.552, 0.315], [-1.538, 6.215, 0.315], [3.076, 3.552, 0.315], [0.0, 3.552, 0.315], [1.538, 0.888, 2.203], [-3.076, 3.552, 2.203], [-1.538, 6.215, 2.203], [3.076, 3.552, 2.203], [0.0, 3.552, 2.203], [0.0, 1.776, 2.826], [-4.614, 4.44, 2.826], [-3.076, 7.103, 2.826], [1.538, 4.44, 2.826], [-1.538, 4.44, 2.826], [-0.003, 1.776, 4.723], [-4.611, 4.44, 4.721], [-3.076, 7.106, 4.724], [1.537, 4.436, 4.723], [-1.535, 4.438, 4.724], [1.534, 0.891, 5.349], [-3.074, 3.546, 5.35], [-1.535, 6.216, 5.351], [3.074, 3.553, 5.362], [0.001, 3.548, 5.362], [-3.072, 3.535, 7.234], [1.528, 0.896, 7.233], [-1.537, 6.213, 7.236], [3.073, 3.556, 7.257], [0.005, 3.542, 7.257], [-3.089, 5.317, 7.808], [-0.003, 0.002, 7.865], [0.002, 5.319, 7.864], [-1.534, 2.667, 7.889], [1.545, 2.661, 7.889], [-3.123, 5.298, 9.672], [-0.04, 5.339, 9.763], [-1.546, 7.947, 9.765], [1.588, 2.653, 9.812], [-1.52, 2.709, 9.811], [-1.591, 6.182, 10.345], [-4.597, 6.182, 10.427], [-3.096, 3.579, 10.424], [0.042, 3.541, 10.467], [3.09, 3.589, 10.468], [1.248, 4.689, 12.242], [0.074, 1.399, 12.244], [-2.648, 5.577, 12.388], [-4.953, 4.251, 14.136], [-1.23, 3.482, 14.161], [2.397, 2.524, 14.163], [1.078, 4.778, 15.8], [0.064, 1.207, 15.807], [-2.535, 5.636, 15.889], [-1.214, 3.424, 17.556], [2.364, 2.564, 17.54], [-4.842, 4.306, 17.574], [1.079, 4.757, 19.314], [0.056, 1.212, 19.326], [-2.518, 5.648, 19.359], [-1.241, 3.416, 21.097], [2.37, 2.545, 21.116], [-4.832, 4.318, 21.098], [1.061, 4.756, 22.808], [0.063, 1.212, 22.84], [-2.507, 5.633, 22.848]]}, "structure_relaxed_in_r2scan": {"lattice_angstrom": [[4.614, 2.664, 0.0], [-6.152, 5.327, 0.0], [1.969, 0.22, 39.018]], "species": ["Au", "Au", "Au", "Y", "Y", "Y", "Si", "Si", "Si", "Si", "Si", "C", "C", "C", "C", "C", "Si", "Si", "Si", "Si", "Si", "C", "C", "C", "C", "C", "Si", "Si", "Si", "Si", "Si", "C", "C", "C", "C", "C", "Si", "Si", "Si", "Si", "Si", "C", "C", "C", "C", "C", "Si", "Si", "Si", "Si", "Si", "C", "C", "C", "C", "C", "Si", "Si", "Si", "Si", "Si", "C", "C", "C", "C", "C", "Si", "Si", "Si", "Si", "Si", "C", "C", "C", "C", "C", "Si", "Si", "Si", "Si", "Si", "C", "C", "C", "C", "C", "Si", "Si", "Si", "Si", "Si", "C", "C", "C", "C", "C", "Y", "Y", "Y", "Au", "Au", "Au", "Y", "Y", "Y", "Au", "Au", "Au", "Y", "Y", "Y", "Au", "Au", "Au", "Y", "Y", "Y"], "cartesian_positions_angstrom": [[0.416, 2.398, -14.634], [-3.317, 3.137, -14.584], [-2.175, 6.742, -14.584], [-1.048, 4.471, -12.834], [-4.508, 5.595, -12.749], [2.838, 3.65, -12.768], [1.504, 2.609, -10.431], [-1.538, 2.694, -10.406], [-1.562, 7.95, -10.416], [-2.97, 5.271, -10.391], [0.07, 5.382, -10.37], [3.06, 3.541, -9.821], [-4.592, 6.162, -9.82], [0.015, 3.553, -9.77], [-1.507, 6.213, -9.714], [-3.035, 3.544, -9.677], [3.073, 3.542, -7.902], [-4.601, 6.189, -7.901], [0.009, 3.549, -7.875], [-1.523, 6.208, -7.846], [-3.058, 3.542, -7.827], [0.007, 1.759, -7.283], [3.076, 1.769, -7.266], [1.549, 4.423, -7.242], [-4.602, 4.434, -7.232], [-1.52, 4.433, -7.226], [0.003, 1.768, -5.367], [-4.609, 4.44, -5.344], [-3.076, 7.101, -5.36], [1.544, 4.43, -5.35], [-1.528, 4.436, -5.342], [1.54, 0.888, -4.724], [-3.072, 3.547, -4.72], [-1.537, 6.215, -4.721], [3.082, 3.547, -4.726], [0.006, 3.542, -4.722], [1.538, 0.888, -2.832], [-3.076, 3.552, -2.832], [-1.538, 6.215, -2.832], [3.076, 3.552, -2.832], [0.0, 3.552, -2.832], [-3.076, 5.327, -2.209], [-1.538, 2.664, -2.209], [0.0, 5.327, -2.209], [0.0, 0.0, -2.209], [1.538, 2.664, -2.209], [-3.076, 5.327, -0.315], [-1.538, 2.664, -0.315], [0.0, 5.327, -0.315], [0.0, 0.0, -0.315], [1.538, 2.664, -0.315], [1.538, 0.888, 0.315], [-3.076, 3.552, 0.315], [-1.538, 6.215, 0.315], [3.076, 3.552, 0.315], [0.0, 3.552, 0.315], [1.538, 0.888, 2.203], [-3.076, 3.552, 2.203], [-1.538, 6.215, 2.203], [3.076, 3.552, 2.203], [0.0, 3.552, 2.203], [0.0, 1.776, 2.826], [-4.614, 4.44, 2.826], [-3.076, 7.103, 2.826], [1.538, 4.44, 2.826], [-1.538, 4.44, 2.826], [-0.002, 1.778, 4.722], [-4.611, 4.441, 4.722], [-3.074, 7.106, 4.725], [1.539, 4.437, 4.722], [-1.534, 4.439, 4.725], [1.536, 0.892, 5.348], [-3.073, 3.547, 5.349], [-1.533, 6.218, 5.353], [3.076, 3.554, 5.36], [0.003, 3.55, 5.36], [-3.07, 3.54, 7.236], [1.531, 0.898, 7.235], [-1.532, 6.218, 7.243], [3.078, 3.56, 7.258], [0.009, 3.549, 7.258], [-3.084, 5.322, 7.812], [0.0, 0.009, 7.871], [0.008, 5.322, 7.871], [-1.532, 2.672, 7.884], [1.549, 2.664, 7.883], [-3.11, 5.308, 9.671], [-0.037, 5.347, 9.776], [-1.538, 7.948, 9.776], [1.584, 2.654, 9.801], [-1.523, 2.706, 9.801], [-1.583, 6.189, 10.349], [-4.586, 6.187, 10.434], [-3.086, 3.588, 10.435], [0.038, 3.533, 10.468], [3.081, 3.592, 10.466], [1.256, 4.672, 12.222], [0.058, 1.423, 12.219], [-2.684, 5.55, 12.358], [-4.985, 4.229, 14.144], [-1.255, 3.472, 14.222], [2.401, 2.519, 14.221], [1.061, 4.767, 15.787], [0.046, 1.206, 15.788], [-2.566, 5.623, 15.862], [-1.222, 3.418, 17.536], [2.37, 2.577, 17.543], [-4.89, 4.291, 17.55], [1.062, 4.762, 19.267], [0.051, 1.221, 19.268], [-2.535, 5.646, 19.295], [-1.256, 3.425, 20.986], [2.381, 2.555, 21.001], [-4.854, 4.326, 20.998], [1.035, 4.761, 22.724], [0.054, 1.229, 22.743], [-2.528, 5.645, 22.767]]}}], "notes_on_the_results": {"notes": ["the search could add or remove atoms at the chemical potentials given, as if from a reservoir, and the interface energy includes what that gained; had the two crystals been their only source, with pure elements left over, the same cells would give 1.71 J/m², or less if those elements reacted in turn"]}, "run_times": ["structure search with the learned potential PET-MAD, 2 runs (58 to 117 atoms): 266 to 726 s each on 16 vCPUs (AMD EPYC).", "r²SCAN relaxation in our DFT code (117 atoms): 116 s on 16 vCPUs (AMD EPYC).", "r²SCAN single point in our DFT code (117 atoms): 200 s on 16 vCPUs (AMD EPYC)."]}